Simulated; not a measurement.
{"film": "amorphous Ga–Zn oxide (Ga:Zn = 5:1)", "defect": "one added H", "method": "Plane-wave PAW DFT in VASP 6.6.1, with the potentials In_d, Ga_d_GW, Zn, O and H, at 450 eV, in a periodic amorphous cell of about 72 metal atoms, made self-consistent at the one k-point (¼, ¼, ¼). Each run begins with a rough one in PBEsol, which in a charged cell gives a BRMIX warning, as it starts from neutral atoms. Every run is a single point at a structure that r²SCAN relaxed in our DFT code, in a cell that a learned potential had quenched. A defect's structure is a minimum from a search about one site. It needn't be the lowest there, nor its charge the stable one. The cell has one defect for about 100 O, and a uniform background cancels any charge. Its O are matched to the perfect film's by the least movement, which also names any vacant site, and a distance from the defect is from the nearest of that site and its H. r²SCAN and LAK are meta-GGAs, and HSE06 is a screened hybrid. A quadrupole coupling, as NMR sees it, is C_Q = eQV_zz/h, where V_zz is the largest principal value in size of the electric field gradient at the nucleus, with the atoms at rest and no spin. η is that tensor's asymmetry, from 0 to 1, and near 1 the sign of C_Q means little. Q is 2.85783 for ²H, −25.58 for ¹⁷O, 772 for ¹¹⁵In, 107 for ⁷¹Ga and 122 for ⁶⁷Zn, in mb (Pyykkö, Mol. Phys. 116, 1328, 2018), the last good to 8%. The cores are frozen, so their polarisation is left out. The atoms described are any H, any hydroxyl's O, the nearest metal to any H on metal and, where electrons are trapped, the nearby metal or pair of metals whose spheres gain most s electrons in r²SCAN. Beside an H, those must also match the metals that hold the electrons in our DFT code. If that leaves no O or no metal, the most changed one is added, which is that within 4 Å whose 1s level the defect moves most, up or down. In, Ga and Zn count as bonded to O within 2.65, 2.35 and 2.5 Å, and to H within 2.45, 2.2 and 2.25, and H to O within 1.3.", "film's_making": "The film is modelled by 8 cubic, periodic and stoichiometric cells of 174 atoms, with no surface and no hydrogen of their own. A learned potential cooled each from a melt, at 10 K/ps from 1,900 to 700 K, at no pressure. r²SCAN relaxed the cells to zero pressure, though a cube keeps a shear stress of about 1 GPa, and aged them: it put a vacancy (neutral, and +2) or a proton at each O, or a hydride beside each metal atom, relaxed, undid that and relaxed again, and kept any form that was over 0.04 eV lower with no O–O or metal–metal bond. A wider search can still find lower ones. A sputtered or ALD film isn't made so, and its structure may differ.", "known_errors": "Against PySCF's r²SCAN with all electrons in 11 small molecules, the gradients at In, Ga and Zn were on average 10 to 12% too small with the usual potentials, and 2 to 4% with semicore ones, which free the next s and p shells. With either they were about 4% too small at O, and 3% too large at H. In four cells of amorphous InGaZnO₄, semicore potentials raised In's by 10%, Ga's by 9% and Zn's by 4%. No value here is corrected for that. In five defects' cells with the usual potentials, a cutoff of 600 eV or four k-points moved an element's in r²SCAN by under 1% on average. No larger cell was tried, and no second code has repeated a film.", "lab_check": "Against seven measured couplings of Zn, Ga and O in crystalline oxides and hydroxides, r²SCAN's median miss was 20%, which misses our bar of 15%, LAK's 20% and HSE06's 18%. r²SCAN's were 20 to 26% too small at three Ga, 43% at the one Zn, and up to 17% too large at three O. With semicore potentials, which we tried afterwards, its median miss was 18%. We found none at In or H, or in a film.", "series": "Quadrupole couplings: added H atoms in amorphous Ga–Zn oxide (Ga:Zn = 5:1)", "cell": {"name": "cell 8, site 146", "atoms_with_no_defect": "Ga60 Zn12 O102", "side_Å": 12.8, "film's_density_g/cm³": 5.2}, "charge": "−1", "hydrogen_is": "a hydroxyl", "atoms_within_4_Å_of_the_defect_or_described_below,_by_their_numbers_in_this_cell,_xyz_in_Å": "H 174: 0.00 0.00 0.00; O 105: 0.22 -0.16 -0.93; O 112: 0.68 -1.19 1.31; Ga 46: 0.80 -2.13 -0.25; Ga 30: 0.08 1.64 -1.60; O 80: -1.47 1.69 -0.55; Zn 67: -0.96 -1.48 2.37; O 108: 2.95 0.22 0.39; Ga 34: -2.74 0.50 -1.21; Ga 33: 2.29 -0.55 2.09; O 148: 1.08 2.91 -0.51; O 79: -3.17 -0.30 0.47; O 146: -1.80 0.28 2.69; O 128: -0.80 -3.08 -0.68; O 110: 1.34 -2.29 -2.04; O 157: 1.29 0.97 -2.97; Zn 65: -1.40 3.16 0.58; Ga 29: 1.89 -0.81 -2.96; Zn 71: 2.93 2.15 -0.18; O 86: 0.48 2.37 3.18; Ga 17: -2.11 -0.74 -3.33", "about_this_form": ["This form is a minimum in r²SCAN, but not in HSE06. Relaxing it in HSE06 in our DFT code led to another structure, with a move of 1.1 Å and a formation energy about 0.2 eV lower. All values here, HSE06's included, are at r²SCAN's structure.", "Its H is bonded as at charge +1, and metals nearby trap the two further electrons. Except in Ga-rich films with no In, such forms nearly always lie over their site's form at +1 in HSE06, even with the Fermi level at the conduction edge."], "nuclei": [{"nucleus": "²H of atom 174", "is": "a hydroxyl's H", "neighbours_(and_how_many_O_each_metal_has)": "nearest O at 0.970 and 1.90 Å; its O has Ga at 1.92 Å (5 O), Ga at 2.17 Å (5 O)", "C_Q_MHz": {"r²SCAN": 0.276, "LAK": 0.275, "HSE06": 0.278}, "η": {"r²SCAN": 0.1, "LAK": 0.11, "HSE06": 0.1}}, {"nucleus": "¹⁷O of atom 105", "is": "a hydroxyl's O", "neighbours_(and_how_many_O_each_metal_has)": "Ga at 1.92 Å (5 O), Ga at 2.17 Å (5 O); H at 0.970 Å", "from_the_defect_Å": 0.97, "in_the_perfect_film": "Ga at 1.79 Å (4 O), Ga at 1.79 Å (4 O)", "moved_from_there_Å": 2.25, "in_the_perfect_film_in_r²SCAN": {"C_Q_MHz": 4.37, "η": 0.94}, "C_Q_MHz": {"r²SCAN": 6.32, "LAK": 6.19, "HSE06": 6.43}, "η": {"r²SCAN": 0.76, "LAK": 0.87, "HSE06": 0.75}}, {"nucleus": "⁷¹Ga of atom 17", "is": "a metal with a share of the trapped electrons", "neighbours": "O at 1.86, 1.94 and 1.94 Å; nearest metal Ga at 2.54 Å", "from_the_defect_Å": 4.01, "in_the_perfect_film": "O at 1.79, 1.82, 1.86 and 1.87 Å; nearest metal Ga at 3.01 Å", "moved_from_there_Å": 0.44, "s_electrons_gained_in_r²SCAN": 0.09, "in_the_perfect_film_in_r²SCAN": {"C_Q_MHz": -15.1, "η": 0.93}, "C_Q_MHz": {"r²SCAN": -24.5, "LAK": -25.9, "HSE06": -25.5}, "η": {"r²SCAN": 0.54, "LAK": 0.51, "HSE06": 0.53}}, {"nucleus": "⁷¹Ga of atom 34", "is": "a metal with a share of the trapped electrons", "neighbours": "O at 1.86, 1.91 and 1.93 Å; nearest metal Ga at 2.54 Å", "from_the_defect_Å": 3.04, "in_the_perfect_film": "O at 1.79, 1.85, 1.87 and 1.88 Å; nearest metal Ga at 2.96 Å", "moved_from_there_Å": 0.38, "s_electrons_gained_in_r²SCAN": 0.07, "in_the_perfect_film_in_r²SCAN": {"C_Q_MHz": -18.5, "η": 0.66}, "C_Q_MHz": {"r²SCAN": -17.9, "LAK": -19.5, "HSE06": -18.7}, "η": {"r²SCAN": 0.42, "LAK": 0.38, "HSE06": 0.42}}], "other_atoms_within_4_Å": {"columns": "the atom (and its neighbours), its distance from the defect in Å, C_Q in MHz in the perfect film in r²SCAN, the same here in r²SCAN, LAK and HSE06, and η here in r²SCAN", "rows": ["O 112 (Ga2Zn) 1.90 5.67 6.24 5.93 6.37 0.25", "Ga 46 (5 O, was 4 O) 2.29 -19.7 -25.5 -25.8 -26.6 0.53", "Ga 30 (5 O, was 4 O) 2.29 -26.0 19.1 19.1 19.4 0.52", "O 80 (Ga2Zn) 2.31 4.77 5.53 5.15 5.70 0.61", "Zn 67 (4 O) 2.95 23.2 23.5 24.0 23.6 0.15", "O 108 (Ga2Zn) 2.98 5.69 5.88 5.60 6.01 0.21", "Ga 33 (5 O) 3.15 6.8 -6.5 -6.5 -6.7 0.82", "O 148 (Ga2Zn) 3.15 5.39 5.08 4.86 5.22 0.49", "O 79 (Ga3) 3.21 5.73 5.80 5.51 5.94 0.27", "O 146 (Ga2Zn) 3.25 5.66 5.63 5.23 5.80 0.13", "O 128 (Ga3) 3.26 5.77 5.75 5.39 5.96 0.22", "O 110 (Ga3) 3.35 5.39 5.07 4.76 5.21 0.61", "O 157 (Ga3) 3.38 6.64 5.67 5.32 5.86 0.63", "Zn 65 (4 O) 3.50 31.8 39.4 40.1 39.8 0.42", "Ga 29 (4 O) 3.60 -12.3 -16.8 -16.8 -17.3 0.34", "Zn 71 (4 O) 3.64 22.6 23.1 23.6 23.3 0.54", "O 86 (Ga3) 3.99 3.55 4.07 3.79 4.20 0.59"]}, "run_times": ["r²SCAN ground state, with core levels and field gradients, in VASP, 2 runs (174 to 175 atoms): 651 to 838 s each on 16 vCPUs (AMD EPYC, Intel Xeon).", "LAK ground state, with core levels and field gradients, in VASP (175 atoms): 763 s on 16 vCPUs (Intel Xeon).", "HSE06 ground state, with core levels and field gradients, in VASP (175 atoms): 2,132 s on 16 vCPUs (Intel Xeon)."]}